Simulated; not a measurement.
{"formula": "Ti6MoRh5", "space_group": "Cmmm", "property": "relaxed structure and formation energy", "method": {"name": "r²SCAN", "program": "dft", "known_error": "On alloys and other crystals with few anions or none in our tests, it missed measured formation enthalpies by 0.05 eV per atom and volumes by 1.5% on average. Its competing phases and elements may have used any of our builds. Put on one zero, their energies agreed within 0.13 meV per atom in nine of ten, but about one magnetic run in fifty ended in another state."}, "notes": ["A learned potential took the relaxation's first steps, and DFT finished it. No distortion of lower symmetry was looked for, except any that an order of spins or orbitals brings, so the crystal may be unstable against one.", "The hull is built from a list of measured and predicted phases of these elements, in the same method. Most of those were relaxed by a learned potential and then loosely by DFT, which in a few left the potential's cell as it was.", "In our tests the cohesive energies of 22 transition metals missed by 0.4 eV per atom on average, and a compound carries its elements' errors in proportion.", "The states at the Fermi level are averaged over about 0.1 eV.", "A label such as Ti1 counts that element's sites, in the structure's order.", "The formation energy is relative to ω-Ti (lower in r²SCAN than its usual form), bcc Mo and fcc Rh.", "Our list of phases has no other structure of this formula, so none was compared."], "values": {"formation_energy_eV_per_atom": -0.752, "energy_above_hull_meV_per_atom": 8, "cohesive_energy_eV_per_atom": 5.83, "band_gap_eV": 0.0, "states_at_fermi_level_per_eV_per_atom": 0.9, "unenhanced_sommerfeld_coefficient_mJ_per_K2_per_mol_of_atoms": 2.11, "density_g_per_cm3": 8.39, "volume_Å3_per_atom": 14.8, "magnetic_order": "none", "dimensions_of_bonding": 3, "is_polar": false, "nearest_neighbours_Å": {"Ti–Mo": 2.66, "Ti–Rh": 2.66}, "neighbours": {"Ti1": "2 Mo at 2.67 Å, 6 Rh (4 at 2.69 and 2 at 2.70 Å) and 6 Ti (4 at 3.06, 1 at 3.10 and 1 at 3.17 Å)", "Ti2": "1 Mo at 2.66 Å, 7 Rh at 2.66 to 2.69 Å and 6 Ti at 3.06 to 3.14 Å", "Mo": "8 Ti (4 at 2.66 and 4 at 2.67 Å) and 6 Rh (4 at 3.10 and 2 at 3.13 Å)", "Rh1": "8 Ti (4 at 2.67 and 4 at 2.69 Å), 4 Rh at 3.08 Å and 2 Mo at 3.13 Å", "Rh2": "8 Ti (2 at 2.66, 4 at 2.68 and 2 at 2.70 Å), 4 Rh (2 at 3.02 and 2 at 3.13 Å) and 2 Mo at 3.10 Å", "Rh3": "8 Ti (4 at 2.68 and 4 at 2.69 Å) and 6 Rh (2 at 3.07, 2 at 3.08 and 2 at 3.13 Å)"}, "lowest_mixture_of_other_formulas": [{"formula": "Ti4MoRh3", "space_group": "I4/mmm", "share_of_atoms": 0.667, "formation_energy_eV_per_atom": -0.732, "structure_is_by_analogy": true}, {"formula": "TiRh", "space_group": "Cmcm", "share_of_atoms": 0.333, "formation_energy_eV_per_atom": -0.814, "structure_is_by_analogy": true}], "energy_above_that_mixture_meV_per_atom": 8}, "structure": {"cell": {"a": 4.345, "b": 13.044, "c": 6.267}, "sites": [["Ti", "4k", 0, 0, 0.2473], ["Ti", "8n", 0, 0.3348, 0.2493], ["Mo", "2b", 0.5, 0, 0], ["Rh", "2c", 0.5, 0, 0.5], ["Rh", "4i", 0, 0.1694, 0], ["Rh", "4j", 0, 0.167, 0.5]], "relaxed_in": "r²SCAN", "before_relaxation": {"source": "a calculated one from the Alexandria database", "space_group": "Cmmm", "cell": {"a": 4.371, "b": 13.1, "c": 6.311}, "sites": [["Ti", "4k", 0, 0, 0.247], ["Ti", "8n", 0, 0.3347, 0.2491], ["Mo", "2b", 0.5, 0, 0], ["Rh", "2c", 0.5, 0, 0.5], ["Rh", "4i", 0, 0.1691, 0], ["Rh", "4j", 0, 0.1669, 0.5]]}}, "notes_on_the_results": {"notes": ["The relaxed crystal is itself among the listed phases, one from Alexandria.", "No lower state came from starting with parallel or opposed spins."]}, "run_times": {"relaxation_and_ground_state": ["The learned potential PET-MAD, first guess at the structure, which DFT may not use (12 atoms): 12 s on 4 vCPUs (AMD EPYC).", "r²SCAN single point, 19 runs (12 atoms): from 12 s (192 k-points, light settings) to 38 s (192 k-points, spin-polarised, light settings) on 4 vCPUs (AMD EPYC), summing to 8.5 min.", "r²SCAN single point (12 atoms, 192 k-points, spin-polarised, light settings): 18 s on 16 vCPUs (AMD EPYC).", "r²SCAN relaxation (12 atoms, 192 k-points, 6 steps): 14 s on 16 vCPUs (AMD EPYC).", "r²SCAN single point with band energies (12 atoms, 270 k-points, bands at 204 k-points): 15 s on 16 vCPUs (AMD EPYC).", "Together these used 47 vCPU-minutes."]}}